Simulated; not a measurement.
{"formula": "CrO(SeO4)", "space_group": "P-1", "property": "surface energy and band edges", "of": {"face": "(0 0 1)", "termination": "0.5 O (out of OSe), with half a plane of Cr at 1.49 Å, O at 1.75 Å, O at 2.45 Å, O0.5Se (out of OSe) at 3.01 Å and O at 3.59 Å beneath it as cut"}, "method": {"name": "r²SCAN on a slab", "program": "dft"}, "notes": ["The cut isn't flat, but goes round some atoms.", "The cut breaks 10.9 Cr–O (1.84 to 1.97 Å) bonds per nm², for the two new faces together.", "The slab is bare and stoichiometric. A learned potential (PET-OMat) chose its cut and starting positions, from which r²SCAN relaxed it, with its middle held.", "The remaining notes are on the crystal's structure and ground state.", "r²SCAN can choose the wrong magnetic order, or give one to a crystal that really has none."], "caution": "Some of these results are doubtful; see the notes after them.", "values": {"surface_energy_J_per_m2": null, "ionisation_energy_eV": null, "electron_affinity_eV": null}, "structure": {"cell": {"a": 5.242, "b": 5.265, "c": 7.008, "alpha": 109.67, "beta": 109.46, "gamma": 91.14}, "sites": [["Cr", "1a", 0, 0, 0], ["Cr", "1b", 0, 0, 0.5], ["Se", "2i", 0.3788, 0.6244, 0.2512], ["O", "2i", 0.0442, 0.9585, 0.7419], ["O", "2i", 0.2507, 0.7336, 0.0482], ["O", "2i", 0.2748, 0.7575, 0.4583], ["O", "2i", 0.2855, 0.3237, 0.6558], ["O", "2i", 0.3174, 0.2908, 0.1579]], "relaxed_in": "r²SCAN", "starting_structure": "a calculated one from the Alexandria database", "slab": {"atoms": 56, "thickness_A": 12.3, "surface_cell": {"a": 7.35, "b": 7.5, "gamma": 89.8}}}, "ground_state": {"method": "r²SCAN", "program": "dft", "energy_above_hull_meV_per_atom": 55, "magnetic_order": "antiferromagnetic", "kind_of_order_is_decided_in_this_method": false}, "notes_on_the_results": {"notes": ["More than 3.5 Å below the face, neighbouring atoms move 0.5 Å against each other as the slab relaxes, so it may no longer be a piece of this crystal. So its figures are unreliable, and none is given as a value.", "The remaining notes are on the crystal's structure and ground state.", "The magnetic order is undecided, since the lowest states are too close to rank with confidence.", "Without a U, the gap in r²SCAN of a compound with moments on an open d shell can be several times too narrow."], "on_the_method": {"known_error": "None applies, since it gives no value."}}, "run_times": {"this_property": ["The learned potential PET-OMat, first guess at the structure, which DFT may not use (28 atoms): 12 s on 4 vCPUs (AMD EPYC).", "The learned potential PET-OMat, screening and relaxations of candidate slabs, 4 runs: from 3.3 min (at most 96 atoms, 1 face) to 11 min (at most 96 atoms, 10 faces) on 16 vCPUs, summing to 27 min.", "r²SCAN relaxation in a fixed cell, 5 runs (spin-polarised, cell with vacuum): from 2.9 min (56 atoms, 9 k-points, 8 steps) to 12 min (140 atoms, 9 k-points, 8 steps) on 16 vCPUs (Intel Xeon), summing to 31 min.", "r²SCAN single point, 13 runs (spin-polarised): from 16 s (28 atoms, 96 k-points) to 15 min (140 atoms, 12 k-points, cell with vacuum) on 16 vCPUs, summing to 57 min.", "r²SCAN single point, 2 runs (140 atoms, 48 k-points, spin-polarised, cell with vacuum): 13 to 24 min each on 32 vCPUs (AMD EPYC).", "r²SCAN single point with band energies, 4 runs (spin-polarised): from 12 s (28 atoms, 3×3×3 k-mesh, bands at 1 k-point) to 15 min (140 atoms, 12 k-points, bands at 17 k-points, cell with vacuum) on 16 vCPUs (Intel Xeon), summing to 21 min.", "HSE06 single point with band energies (28 atoms, 3×3×3 k-mesh, bands at 3 k-points, spin-polarised): 2.0 min on 16 vCPUs (Intel Xeon).", "HSE06 single point, 2 runs (84 atoms, 6 k-points, spin-polarised, cell with vacuum): 24 to 25 min each on 16 vCPUs (Intel Xeon).", "Together these used 70 vCPU-hours.", "These runs were for 4 cuts of its faces together."]}}